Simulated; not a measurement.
{"material": "amorphous SiO₂/largely crystalline HfO₂ with an oxide layer of 75% Sr and 25% Mg", "family": "dipole layers between amorphous silica and largely crystalline hafnia", "design": {"dopant": "Mg", "codopant": "Sr", "share": 75}, "added_cations_1e14_per_cm2": {"Mg": 1.81, "Sr": 5.44}, "method": "Learned potentials made this structure. NEP89 quenched the two films, and PET-MAD relaxed them, and then, with every mass set to 25 u, melted the middle of the stack at 5000 K, held it at 3200 K for 4.5 ps, cooled it to 1400 K in 9 ps and then to 100 K, and relaxed it. r²SCAN at 500 eV (PAW, Γ point, dipole correction) then relaxed it for up to 12 steps, towards 0.12 eV/Å. Atoms tagged 0 stayed where the potentials put them, and those tagged 2 moved as one body. The undoped stacks' and crystalline oxides' values were calculated beforehand in the DFT code, with the same PAW files. A threshold shift is the vacuum step of a blank, which is the same stack with a layer of HfO₂, less this stack's.", "check_against_measurements": "This method missed its check: for six elements, differences between mean shifts were 0.32 V off, where 0.25 was allowed and predicting no change gives 0.44. That supports a large change's direction, and not its size. The other quantities are unchecked. Measured with Sr alone, in other stacks: the most negative of five caps of unknown dose (Kirsch et al., Applied Physics Letters, 2008), whose shifts were 0.25 to 0.6 V in size (Sivasubramani et al., VLSI Symposium 2007).", "limits": "There is no silicon channel, gate metal or fixed charge, and the layer was put at the interface by hand. The potentials have no explicit long-range electrostatics. PET-MAD's energies favour large dipoles more than r²SCAN's do, so it probably exaggerates differences between layers. The slab's free faces can set its gap. The melt's height is fixed by an assumed volume for each oxide, which the added thickness mostly repeats.", "note": "This is one small glass. Its step scatters from glass to glass by 0.6 to 1.2 V, depending on the layer, so only the mean of many is a prediction. A state's shares are as the DFT code divides it among the atoms, and another division would give other shares.", "zero_of_the_shifts": "The blank only adds HfO₂ to HfO₂, which should shift nothing, yet its vacuum step lies 0.26 ± 0.05 V from that of the stack with no layer, for an unknown cause. So the zero of these shifts is unsure by about that much, and those from the blank were mostly more negative than the measured ones.", "threshold_shift_of_all_cells_V": {"mean": -1.016, "standard_error": 0.078, "cells": 127, "mean_from_the_stack_with_no_layer": -0.744}, "r2SCAN": {"vacuum_step_hafnia_less_silica_eV": -1.162, "slab_gap_eV": 4.286, "highest_filled_state_shares": {"Si": 0.04, "O": 0.95, "Hf": 0.0, "Sr": 0.01, "Mg": 0.0}, "lowest_empty_state_shares": {"Si": 0.0, "O": 0.41, "Hf": 0.58, "Sr": 0.01, "Mg": 0.0}, "threshold_shift_V": -0.444, "largest_force_left_eV_per_angstrom": 0.073, "dopants": {"Mg": {"effective_coordination_number": 4.12, "oxygen_bond_angstrom": 2.02, "share_of_its_oxygens_on_Si": 0.38, "share_of_its_oxygens_on_Hf": 0.62}, "Sr": {"effective_coordination_number": 5.05, "oxygen_bond_angstrom": 2.535, "share_of_its_oxygens_on_Si": 0.69, "share_of_its_oxygens_on_Hf": 0.38}}, "Si_O_Si_bridges": 43, "oxygens_on_one_Si": 11, "O_O_bonds": 0}, "structure_from_the_learned_potentials": {"cell_angstrom": [10.5, 10.5, 29.0], "elements": "Si Si O O Si O O Si O Si Si Si O O O O Si Si O O O O Si O O O O O Si O Si O O O O O Si O Si O Si O O O O O O O O O Si O Si Si Si Si O Si O O O O O Si Si O O O O O O Si O Hf O Hf O O O O O O O O O Hf O Hf Hf O O O O O O Hf Hf O Hf Hf O O O O O O Hf Hf O Hf Hf Hf O O Hf O Hf O O Hf O Hf O O Hf Hf O Hf O O O O O O Hf O O O O Hf O Hf O O Sr O Mg Sr O O Sr Mg O Sr O Sr O O Sr O", "tags": "0110000100011010001011010101101001010110101110000001011100011110110101012221211111212112122112121111211222211121222122222222121122211122112211111111111111111111", "positions_angstrom": [[4.136, 7.156, 6.372], [10.45, 8.797, 13.275], [7.536, 4.214, 11.243], [8.192, 3.64, 8.691], [0.783, 10.255, 6.024], [3.46, 0.611, 9.056], [5.888, 6.121, 8.591], [4.244, 6.248, 11.582], [10.328, 5.417, 7.969], [1.398, 2.364, 6.518], [1.23, 7.497, 5.943], [7.255, 5.505, 12.247], [10.165, 8.026, 11.845], [1.045, 3.868, 6.094], [2.172, 3.016, 9.814], [9.166, 0.664, 8.889], [3.33, 0.616, 7.449], [4.938, 7.411, 8.988], [7.724, 1.421, 15.225], [4.761, 0.127, 6.91], [5.895, 3.272, 16.257], [0.319, 3.699, 15.566], [5.347, 4.935, 7.569], [2.792, 0.698, 11.803], [4.253, 4.158, 8.478], [9.245, 8.855, 14.297], [7.31, 9.97, 7.125], [1.278, 6.792, 9.943], [9.323, 6.976, 10.86], [4.71, 5.647, 6.253], [8.797, 4.002, 10.184], [0.608, 2.029, 7.899], [0.932, 1.259, 5.389], [1.116, 0.772, 10.075], [3.703, 7.352, 7.931], [3.656, 4.974, 10.87], [5.804, 9.42, 7.194], [4.265, 2.372, 10.619], [1.626, 3.77, 14.613], [8.168, 1.87, 6.744], [10.439, 1.607, 9.33], [9.794, 10.191, 6.621], [0.596, 10.337, 13.068], [2.983, 3.937, 15.475], [3.142, 6.92, 12.529], [0.265, 6.257, 5.5], [1.03, 7.616, 7.573], [5.348, 8.243, 6.125], [2.071, 10.156, 7.042], [5.714, 8.797, 8.697], [7.937, 3.423, 7.117], [9.835, 2.75, 10.346], [8.584, 0.428, 7.368], [2.762, 1.514, 10.32], [3.666, 3.693, 9.91], [2.267, 6.663, 13.865], [6.418, 3.913, 6.94], [10.377, 4.962, 6.407], [2.784, 7.264, 5.515], [4.459, 7.468, 10.513], [1.219, 7.934, 13.929], [9.643, 5.361, 10.592], [1.677, 2.257, 13.805], [0.256, 6.779, 8.738], [2.07, 0.652, 13.258], [7.841, 6.877, 11.542], [2.973, 2.084, 6.819], [9.409, 7.565, 9.335], [0.846, 8.879, 5.173], [1.479, 5.206, 13.76], [8.918, 4.305, 6.162], [6.66, 1.837, 16.308], [3.54, 0.224, 23.763], [10.16, 7.222, 22.299], [6.026, 1.973, 21.999], [8.445, 5.476, 19.652], [6.023, 5.472, 22.006], [4.646, 8.972, 18.189], [4.603, 1.963, 18.333], [7.162, 1.91, 17.919], [7.026, 5.394, 18.102], [9.784, 5.396, 18.12], [0.774, 8.971, 22.007], [6.295, 7.218, 16.226], [0.772, 5.473, 22.013], [0.646, 7.225, 18.426], [9.883, 3.69, 20.14], [2.247, 1.973, 23.391], [5.834, 0.147, 18.538], [8.788, 3.721, 23.768], [8.749, 1.978, 21.804], [5.644, 0.539, 16.41], [2.098, 7.19, 19.913], [3.502, 1.98, 21.807], [7.172, 9.111, 18.007], [10.159, 3.722, 22.296], [3.185, 1.964, 19.749], [1.89, 2.069, 18.103], [0.635, 3.673, 18.551], [8.542, 1.924, 19.671], [6.024, 8.972, 22.004], [1.968, 8.878, 18.041], [0.875, 7.046, 16.432], [3.5, 8.97, 21.811], [3.538, 3.722, 23.766], [8.746, 5.471, 21.811], [2.246, 5.471, 23.396], [3.267, 8.899, 19.677], [2.135, 0.19, 19.822], [8.512, 8.984, 19.662], [2.245, 8.971, 23.394], [0.692, 0.18, 18.346], [8.788, 0.225, 23.758], [8.787, 7.222, 23.769], [7.495, 8.971, 23.392], [7.36, 3.63, 19.829], [10.163, 0.223, 22.291], [6.347, 3.721, 23.817], [3.497, 5.471, 21.809], [7.496, 1.973, 23.388], [3.537, 7.221, 23.764], [4.912, 0.223, 22.293], [6.349, 0.224, 23.817], [1.097, 3.721, 23.823], [3.272, 5.482, 19.715], [7.494, 5.471, 23.394], [9.912, 8.961, 18.219], [5.859, 3.76, 18.427], [1.1, 0.223, 23.817], [1.097, 7.224, 23.827], [6.346, 7.223, 23.82], [9.876, 1.956, 18.121], [7.35, 0.26, 19.916], [9.884, 0.247, 20.125], [4.909, 3.722, 22.292], [8.749, 8.968, 21.809], [4.65, 3.838, 20.106], [1.819, 5.341, 18.2], [0.775, 1.974, 22.004], [4.909, 7.22, 22.293], [4.618, 0.171, 20.184], [5.971, 7.263, 18.176], [4.638, 7.15, 20.073], [2.081, 3.701, 20.025], [9.452, 5.82, 15.558], [0.977, 0.111, 16.371], [2.78, 5.65, 16.585], [3.346, 1.528, 16.154], [5.602, 5.822, 12.371], [2.907, 10.419, 14.385], [10.012, 1.4, 15.116], [1.728, 8.825, 15.908], [7.712, 5.336, 13.765], [7.159, 9.266, 15.452], [4.441, 5.469, 17.919], [2.066, 8.93, 10.12], [3.282, 6.774, 15.098], [9.847, 7.172, 20.129], [5.512, 5.36, 15.004], [7.374, 7.255, 19.727]]}, "structure_after_r2SCAN": {"cell_angstrom": [10.5, 10.5, 29.0], "elements": "Si Si O O Si O O Si O Si Si Si O O O O Si Si O O O O Si O O O O O Si O Si O O O O O Si O Si O Si O O O O O O O O O Si O Si Si Si Si O Si O O O O O Si Si O O O O O O Si O Hf O Hf O O O O O O O O O Hf O Hf Hf O O O O O O Hf Hf O Hf Hf O O O O O O Hf Hf O Hf Hf Hf O O Hf O Hf O O Hf O Hf O O Hf Hf O Hf O O O O O O Hf O O O O Hf O Hf O O Sr O Mg Sr O O Sr Mg O Sr O Sr O O Sr O", "tags": "0110000100011010001011010101101001010110101110000001011100011110110101012221211111212112122112121111211222211121222122222222121122211122112211111111111111111111", "positions_angstrom": [[4.136, 7.156, 6.372], [10.554, 8.478, 13.291], [7.5, 4.067, 11.219], [8.192, 3.64, 8.691], [0.783, 10.255, 6.024], [3.46, 0.611, 9.056], [5.888, 6.121, 8.591], [4.222, 6.182, 11.579], [10.328, 5.417, 7.969], [1.398, 2.364, 6.518], [1.23, 7.497, 5.943], [7.197, 5.314, 12.259], [10.187, 7.726, 11.901], [1.045, 3.868, 6.094], [2.161, 2.972, 9.789], [9.166, 0.664, 8.889], [3.33, 0.616, 7.449], [4.938, 7.411, 8.988], [7.767, 0.792, 15.308], [4.761, 0.127, 6.91], [5.796, 2.536, 16.263], [0.212, 3.174, 15.311], [5.347, 4.935, 7.569], [2.915, 0.506, 11.658], [4.253, 4.158, 8.478], [9.365, 8.798, 14.278], [7.31, 9.97, 7.125], [1.299, 6.762, 9.919], [9.288, 6.802, 10.888], [4.71, 5.647, 6.253], [8.783, 3.902, 10.191], [0.608, 2.029, 7.899], [0.932, 1.259, 5.389], [1.119, 0.743, 10.08], [3.703, 7.352, 7.931], [3.564, 4.968, 10.832], [5.804, 9.42, 7.194], [4.253, 2.389, 10.631], [1.569, 3.311, 14.449], [8.168, 1.87, 6.744], [10.455, 1.576, 9.327], [9.794, 10.191, 6.621], [0.87, 9.875, 12.895], [2.883, 3.395, 15.402], [3.149, 6.772, 12.617], [0.265, 6.257, 5.5], [1.03, 7.616, 7.573], [5.348, 8.243, 6.125], [2.071, 10.156, 7.042], [5.714, 8.797, 8.697], [7.937, 3.423, 7.117], [9.822, 2.67, 10.367], [8.584, 0.428, 7.368], [2.784, 1.48, 10.301], [3.63, 3.682, 9.891], [2.25, 6.246, 13.869], [6.418, 3.913, 6.94], [10.377, 4.962, 6.407], [2.784, 7.264, 5.515], [4.462, 7.425, 10.532], [1.146, 7.47, 14.05], [9.646, 5.227, 10.616], [1.628, 1.883, 13.569], [0.256, 6.779, 8.738], [2.225, 0.372, 13.116], [7.822, 6.696, 11.608], [2.973, 2.084, 6.819], [9.379, 7.466, 9.392], [0.846, 8.879, 5.173], [1.58, 4.763, 13.604], [8.918, 4.305, 6.162], [6.63, 1.128, 16.336], [3.418, -0.571, 23.782], [10.037, 6.427, 22.318], [5.904, 1.177, 22.018], [8.335, 4.689, 19.691], [5.901, 4.676, 22.025], [4.572, 8.187, 18.198], [4.544, 1.193, 18.361], [7.092, 1.204, 17.951], [6.984, 4.609, 18.088], [9.716, 4.587, 18.202], [0.652, 8.175, 22.026], [6.333, 6.472, 16.228], [0.65, 4.678, 22.031], [0.538, 6.423, 18.509], [9.767, 2.896, 20.188], [2.124, 1.178, 23.41], [5.748, -0.628, 18.536], [8.666, 2.926, 23.787], [8.627, 1.182, 21.822], [5.643, -0.193, 16.414], [1.997, 6.402, 19.968], [3.38, 1.184, 21.826], [7.103, 8.36, 18.012], [10.037, 2.927, 22.315], [3.108, 1.184, 19.76], [1.832, 1.34, 18.113], [0.573, 2.905, 18.649], [8.449, 1.156, 19.689], [5.902, 8.176, 22.023], [1.868, 8.047, 18.072], [0.689, 6.216, 16.481], [3.378, 8.175, 21.829], [3.415, 2.926, 23.784], [8.624, 4.676, 21.83], [2.123, 4.676, 23.415], [3.182, 8.112, 19.689], [2.039, -0.587, 19.794], [8.42, 8.228, 19.666], [2.123, 8.175, 23.413], [0.609, -0.565, 18.333], [8.666, -0.571, 23.777], [8.664, 6.427, 23.788], [7.372, 8.175, 23.411], [7.247, 2.863, 19.872], [10.04, -0.573, 22.31], [6.225, 2.926, 23.836], [3.375, 4.676, 21.828], [7.374, 1.178, 23.407], [3.415, 6.426, 23.783], [4.79, -0.573, 22.312], [6.227, -0.571, 23.836], [0.975, 2.925, 23.842], [3.203, 4.718, 19.731], [7.372, 4.675, 23.413], [9.833, 8.185, 18.226], [5.781, 3.005, 18.446], [0.977, -0.572, 23.836], [0.974, 6.429, 23.846], [6.224, 6.427, 23.839], [9.819, 1.198, 18.157], [7.243, -0.502, 19.924], [9.78, -0.539, 20.129], [4.786, 2.926, 22.311], [8.626, 8.173, 21.828], [4.549, 3.067, 20.107], [1.754, 4.563, 18.234], [0.652, 1.179, 22.023], [4.787, 6.425, 22.312], [4.512, -0.62, 20.187], [5.909, 6.499, 18.156], [4.538, 6.372, 20.098], [1.988, 2.921, 20.095], [9.167, 4.997, 15.755], [0.974, -0.628, 16.364], [2.585, 5.01, 16.57], [3.354, 0.995, 16.154], [5.56, 5.667, 12.347], [3.159, 10.248, 14.199], [10.044, 0.739, 14.99], [1.503, 7.989, 16.069], [7.594, 5.006, 13.773], [7.198, 8.598, 15.436], [4.381, 4.752, 17.918], [2.034, 8.903, 10.283], [3.166, 6.272, 15.188], [9.735, 6.394, 20.155], [5.37, 4.705, 14.993], [7.279, 6.483, 19.716]]}, "run_times": ["melt and quench of 2 cells with the learned potential PET-MAD, 64 runs (160 atoms): 2,063 to 6,401 s each on 4 vCPUs (AMD EPYC, Intel Xeon).", "r²SCAN relaxation, 127 runs (160 atoms): 87 to 799 s each on 16 vCPUs (AMD EPYC, Intel Xeon).", "HSE06 single point, 4 runs (160 atoms): 402 to 529 s each on 16 vCPUs (AMD EPYC)."]}